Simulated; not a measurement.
{"series": "Ru(CH3)Cp(CO)2* → RuCp(CO)2* + CH3* (Cp is cyclopentadienyl, C5H5) on Ru(0001)", "what_changes": "the layer that covers the face", "about": "These values are gathered from the members' own records, and the series may have further members that aren't given here. A pair of members is compared in the methods that have both. The methods disagree on it if two put it in opposite orders, each by more than any stated margin, and it's otherwise too close to tell if one is within that margin. Signs are counted likewise. A percentage is null where the mean size is within the margin. Agreement between methods doesn't show that they're right.", "quantities": [{"quantity": "the top above the free molecule, in eV", "methods_and_checks": ["Plane-wave PAW DFT. rev-vdW-DF2 made the structures and vibrations, from starts that learned potentials proposed, and r²SCAN+rVV10, optB88-vdW and RPBE are single points on those structures. optB88-vdW is close kin to rev-vdW-DF2, so their agreement shows little. RPBE has no dispersion, so it binds large fragments too weakly, to the slab and to each other. A star marks what is adsorbed. Energies are electronic, with no zero-point energy unless they say so. PET-MAD ran with D3 dispersion. A covered cell keeps its whole layer, and no barrier to getting through that is counted. Against 15 barriers of small molecules on Ru, Rh, Ir and NiAl, derived from measurements (three are those of functionals that match molecular beams, one of them RPBE), the mean absolute error was 0.41 eV (46% of the mean size) in rev-vdW-DF2, 0.50 (55%) in r²SCAN+rVV10, 0.35 (39%) in optB88-vdW and 0.16 (18%) in RPBE. On average rev-vdW-DF2 put the 7 from the gas 0.56 eV (77%) too low, the 5 splittings on the surface 0.29 eV (31%) too low and the 3 recombinations 0.28 eV (22%) too high. In rev-vdW-DF2, 29 differences between them of over 0.2 eV (0.87 on average) were 58% off, and 86% had the right sign. So rev-vdW-DF2 missed our pass mark (0.2 eV and 25%, with differences under 50% off and 85% right in sign). RPBE met it. Trends between faces are barely tested. No measured case had a halogen, a precursor or a large ligand, or was on Mo or a silicide. That check is of clean faces. Among spectators only two values were checked, water's binding among O on Ru and CO's barrier to burning among O on Rh (with 0.44 of a layer, against the measured 0.5), and the mean absolute error was 0.18 eV (20% of the mean size) in rev-vdW-DF2, 0.33 (37%) in r²SCAN+rVV10, 0.18 (21%) in optB88-vdW and 0.27 (30%) in RPBE. These are too few for a pass."], "members": [{"member": "none", "rev-vdW-DF2": -2.4, "r²SCAN+rVV10": -2.91, "optB88-vdW": -2.2, "RPBE": 0.02}, {"member": "(Cp)*, 3 in the cell, or 1.9 a nm² (Cp is cyclopentadienyl, C5H5)", "rev-vdW-DF2": -2.23, "r²SCAN+rVV10": -2.73, "optB88-vdW": -2.05, "RPBE": 0.77}, {"member": "CH3*, 10 in the cell, or 6.3 a nm²", "note": "Its own record lists doubts. ", "rev-vdW-DF2": -0.42, "r²SCAN+rVV10": -0.8, "optB88-vdW": -0.51, "RPBE": 2.58}, {"member": "CO*, 12 in the cell, or 7.5 a nm²", "note": "Its own record lists doubts.", "rev-vdW-DF2": -2.05, "r²SCAN+rVV10": -2.5, "optB88-vdW": -1.74, "RPBE": 1.87}, {"member": "NH*, 12 in the cell, or 7.5 a nm²", "note": "Its own record lists doubts. ", "rev-vdW-DF2": -1.15, "r²SCAN+rVV10": -1.71, "optB88-vdW": -1.02, "RPBE": 1.7}, {"member": "H*, 16 in the cell, or 10.1 a nm²", "note": "Its own record lists doubts.", "rev-vdW-DF2": -1.97, "r²SCAN+rVV10": -2.43, "optB88-vdW": -1.8, "RPBE": 0.49}, {"member": "O*, 16 in the cell, or 10.1 a nm²", "note": "Its own record lists doubts.", "rev-vdW-DF2": -0.07, "r²SCAN+rVV10": -0.33, "optB88-vdW": -0.31, "RPBE": 1.44}], "agreement": {"margin": 0.05, "all methods but RPBE": {"on_each_member's_sign": {"agree": 7, "disagree": 0}, "on_each_pair's_order": {"agree": 20, "disagree": 1}}, "all methods": {"on_each_member's_sign": {"agree": 0, "disagree": 6, "too_close_to_tell": 1}, "on_each_pair's_order": {"agree": 15, "disagree": 6}}, "r²SCAN+rVV10 against rev-vdW-DF2": {"on_each_member's_sign": {"agree": 7, "disagree": 0}, "on_each_pair's_order": {"agree": 21, "disagree": 0}, "mean_difference": -0.446, "mean_absolute_difference_as_percent_of_the_mean_size": 30.3, "mean_absolute_difference_in_changes_between_members_as_percent_of_their_mean_size": 10.5}, "optB88-vdW against rev-vdW-DF2": {"on_each_member's_sign": {"agree": 7, "disagree": 0}, "on_each_pair's_order": {"agree": 20, "disagree": 1}, "mean_difference": 0.0943, "mean_absolute_difference_as_percent_of_the_mean_size": 12.8, "mean_absolute_difference_in_changes_between_members_as_percent_of_their_mean_size": 19.8}, "RPBE against rev-vdW-DF2": {"on_each_member's_sign": {"agree": 0, "disagree": 6, "too_close_to_tell": 1}, "on_each_pair's_order": {"agree": 15, "disagree": 6}, "mean_difference": 2.74, "mean_absolute_difference_as_percent_of_the_mean_size": 186.2, "mean_absolute_difference_in_changes_between_members_as_percent_of_their_mean_size": 77.6}}}]}